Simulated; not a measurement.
{"formula": "Sn3TeS8", "space_group": "R-3m", "property": "refractive index and optical absorption", "method": {"name": "r²SCAN+rVV10 by independent particles, moved to HSE06's gap, without excitons, local fields, phonons or spin–orbit coupling", "program": "dft", "known_error": "In our tests on 54 crystals with direct gaps over 1.2 eV, it missed the refractive index measured below the gap by 3% on average, while Abbe numbers were about a quarter too high, and absorption near the edge was often only half the measured."}, "notes": ["Local fields would lower the index and the absorption most for light polarised perpendicular to its layers. In our tests on four layered semiconductors, that index less the one within the layers was 0.2 to 0.6 too high, so a large birefringence may be half the real one, and a small one many times too small or of the wrong sign.", "Coordinates of k are in the reciprocal axes of the conventional cell.", "The remaining notes are on the crystal's structure and ground state.", "Without spin–orbit coupling, a narrow gap in r²SCAN+rVV10 of a compound of Sb, Te, Hg or Tl can be too wide as well as too narrow."], "structure": {"cell": {"a": 7.395, "c": 18.018}, "sites": [["Sn", "9d", 0.5, 0, 0.5], ["Te", "3b", 0, 0, 0.5], ["S", "6c", 0, 0, 0.2472], ["S", "18h", 0.1612, 0.8388, 0.0838]], "relaxed_in": "r²SCAN+rVV10", "starting_structure": "a calculated one from the Alexandria database"}, "values": {"refractive_index_at_long_wavelengths": 3.0, "electronic_permittivity": 9.01, "refractive_index_at_589_nm": 3.34, "refractive_index_at_589_nm_by_polarisation": {"across c": 3.48, "along c": 3.12}, "birefringence_at_long_wavelengths": 0.338, "birefringence_at_589_nm": 0.356, "abbe_number": null, "onset_of_direct_absorption_at_1_per_μm_eV": 1.89, "onset_above_band_gap_eV": 0.92, "onset_of_direct_absorption_at_10_per_μm_eV": 1.91, "direct_absorption_at_589_nm_per_μm": 16, "efficiency_of_an_ideal_solar_cell_0.5_μm_thick_by_direct_absorption_percent": 10.4}, "ground_state": {"method": "r²SCAN+rVV10", "program": "dft", "energy_above_hull_meV_per_atom": 34, "magnetic_order": "none"}, "notes_on_the_results": {"notes": ["Every transition is moved up by 0.41 eV, which makes the least direct gap 1.89 eV, as in HSE06. The band gap in HSE06 is 0.97 eV, and without phonons nothing is absorbed between the two.", "The transition across r²SCAN+rVV10's least direct gap, at a point near k = (0.01, 0.53, 0.22), is allowed: its Kane energy 2|p|²/m is 1.19 eV, as a mean over polarisations (1.8 across c and 0.05 along c).", "The polarisations' onsets lie close together: their spread, from where one reaches 1 per μm to where all do, is 0.02 eV.", "Up to 9 eV, the mean ε₂, smoothed, has peaks of 5.1 at 2.1 eV, 13 at 4.5 eV and 9.8 at 7.2 eV.", "Light of 589 nm lies above the direct gap, so the index there is the real part of a complex one, which we haven't tested and which can change fast with the wavelength. The mean index doesn't rise from 656 nm to 486, where it is 4.07 and 3.28, so it has no Abbe number.", "Sunlight (AM1.5G) offers 50.0 mA/cm² above the band gap of 0.97 eV, of which a film 500 nm thick on a mirror, with no reflection at its front, absorbs 17.3 by direct transitions. With only the radiative loss of a perfect absorber with that gap, a film's efficiency would be 10.4%. With so indirect a gap a real film also absorbs with a phonon's help, as silicon does, and could be far more efficient.", "The onsets share the error of HSE06's gap. In our tests on 27 semiconductors to which it gave under 1 eV, HSE06 missed the measured gap by 0.2 eV on average.", "The remaining notes are on the crystal's structure and ground state.", "The crystal's relaxation began in space group C2/m with 12 atoms in the primitive cell, and ended within 0.03 Å of the higher symmetry of space group R-3m."]}, "run_times": {"this_property": ["HSE06 single point with band energies (12 atoms, 60 k-points, bands at 6 k-points): 31 s on 16 vCPUs (AMD EPYC).", "r²SCAN+rVV10 single point with independent-particle optics, 2 runs (12 atoms, 5×5×5 k-mesh): 13 s (1 k-point for the optics, 19 empty bands) and 3.2 min (53 empty bands) on 16 vCPUs (AMD EPYC).", "Together these used 63 vCPU-minutes."]}}